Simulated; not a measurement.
{"formula": "BaGe2O5", "space_group": "Cmce", "property": "point defect", "of": {"defect": "Al on Ge's site", "site": ["Ge", "8f", 0, 0.1721, 0.8176]}, "method": {"name": "r²SCAN supercell at one k-point, searched from several starting structures in PBEsol, relaxed in VASP, given its energies by single points in our DFT code, corrected for its size, and set against HSE06's band edges", "program": "VASP 6.6.1 for the supercells' structures, with our DFT code for their energies, our DFT code for the band edges and the permittivity, and pydefect 0.10.1 for the correction", "known_error": "Twenty-four acceptors' levels were 0.26 eV from measured ones on average, and mostly too deep, and localised holes were up to 0.8 eV too deep; formation energies were 0.5 eV off for Schottky and Frenkel pairs, nearly all in halides, and a like calculation of neutral oxygen vacancies was 0.8 eV off. All those tests but the oxygen vacancies' had VASP's energies for the supercells, and not our DFT code's. The cells weren't relaxed again in our DFT code, which would usually change the energies only slightly. A capture's relaxation and emission peak are more sensitive to that."}, "notes": ["The remaining notes are on the crystal's structure and ground state.", "The measured crystal that matches it was made under high pressure, and may be only metastable at normal pressure.", "The gap in r²SCAN is typically 20 to 30% too narrow, by our tests."], "caution": "Some of these results are doubtful; see the notes after them.", "structure": {"cell": {"a": 5.546, "b": 9.874, "c": 14.359}, "sites": [["Ba", "8f", 0, 0.1629, 0.0806], ["Ge", "8f", 0, -0.0041, 0.359], ["Ge", "8f", 0, 0.1721, 0.8176], ["O", "8e", 0.25, 0.2536, 0.25], ["O", "8f", 0, -0.0055, 0.2386], ["O", "8f", 0, 0.1676, 0.3989], ["O", "16g", 0.2437, 0.0903, 0.9063]], "relaxed_in": "r²SCAN", "starting_structure": "a measured one from the Crystallography Open Database"}, "values": {"host_band_gap_eV": 3.91, "stable_charges": [0, -1], "further_charges_may_be_stable": true, "transition_levels": [{"charges": "0/-1", "above_valence_band_eV": 1.46, "below_conduction_band_eV": 2.44, "kind": "hole localised at the defect"}], "formation_energy_with_fermi_level_at_valence_band_top_eV": {"0": 1.22, "-1": 2.69}, "formation_energy_with_fermi_level_in_mid_gap_eV": 0.73, "growth_for_these_energies": {"favours_the_defect": "most", "chemical_potentials_from_elements_at_0_K_eV": {"Al": -6.73, "Ge": -3.42}, "in_equilibrium_with": ["the phases into which the crystal would decompose, in its place", "O₂ gas at 1000 K and 1 bar", "solid BaGeO₃ from OQMD", "solid BaAl₂Ge₂O₈ from the Materials Project"]}, "unpaired_electrons": {"0": 1, "-1": 0}, "capture_of_a_carrier": {"charge_before": 0, "captures": "electron", "zero_phonon_line_eV": 2.44, "relaxation_energy_eV": 1.4, "mean_phonon_energy_meV": 58, "huang_rhys_factor": 24.3, "classical_barrier_to_nonradiative_capture_eV": 0.2, "emission_peak_if_radiative_eV": 1.05, "emission_width_at_300_K_eV": 0.74}}, "ground_state": {"method": "r²SCAN", "program": "our DFT code", "energy_above_hull_meV_per_atom": 29, "magnetic_order": "none"}, "notes_on_the_results": {"notes": ["Charges from +1 to −1 were calculated, in a supercell of 96 atoms whose images lie 9.7 Å apart. There, at one mean-value k-point, away from Γ, VASP relaxed seven defect structures with PBEsol, and then, with r²SCAN, the best at each charge that the defect held. A relaxation stops, often at its first step in the second functional, once it is predicted to gain under 4 meV more in the first or 8 meV in the second, and that gain is counted. One that runs out of steps may have up to 50 meV left. The size correction (after Kumagai and Oba) uses a static permittivity of 11.1 to 14.9 by axis. Of two sites it is on the one that is lowest at a charge of −1, by 0.06 eV in PBEsol. Its other charges were started only there, and on another site its levels may differ.", "Aligned by the mean electrostatic potential, HSE06's valence-band top lies 0.86 eV below r²SCAN's, and its conduction-band bottom 0.31 eV above r²SCAN's, whose gap is 2.74 eV with the supercell's settings. Unless it is said below, a deep level stays put while those edges move, so its depth changes by that edge's shift.", "The formation energies and levels are from single points in our DFT code with r²SCAN, at the same k-point, on the structures that VASP relaxed: the perfect cell's and the defect's at charges of +1, 0 and −1, and also as the trapped hole distorts it. The elements' energies are our DFT code's too, as the chemical potentials are. The structures, the spins, the orbitals that decide which states count and the relaxation that follows a capture are VASP's. So are r²SCAN's own gap and band edges above, and the energy by which the perfect crystal traps a carrier, which therefore compares only roughly with the energies here.", "At the level (0/−1) the hole is localised on a single O (one with 1 Al, 2 Ba and 1 Ge neighbours). Its energy is taken from the orbital that it empties, in the distorted cell with that orbital filled, since r²SCAN would spread it out, and moves with the valence-band top from r²SCAN to HSE06. It isn't known whether the defect can turn positive, since no starting structure put a second hole into the first one's distortion.", "At a charge of −1, it has 6 O at 1.82 to 2.03 Å, where Ge had 6 O at 1.83 to 2.02 Å. At a charge of 0 the defect has the localised hole. 66% of its orbital is on one O, with 23% on another O nearby. The first O's bond to Ge, of 1.81 Å, lengthens by 0.09 Å, its bond to Al, of 1.85 Å, lengthens by 0.07 Å, and its 2 bonds to Ba, of 2.86 to 2.90 Å, lengthen by between 0.06 and 0.26 Å.", "These energies put the crystal 29 meV per atom above its competing phases of other formulas, which is within the functional's error, so it is taken as level with them, which narrows the chemical potentials' range or fixes them.", "At a charge of 0 the defect can capture an electron from the conduction-band bottom, which frees 2.44 eV. The atoms then move, by 3.4 amu^½ Å in mass-weighted distance, and give 1.40 eV to phonons, so the emission peaks at 1.05 eV. Of that relaxation, 0.34 eV is the correction for the cell's size, mostly for the ions' polarisation beyond it. The motion and its forces are only those within the cell. By the forces that set off that motion, the phonons' mean energy is 58 meV, and so the Huang–Rhys factor is 24. That makes the band 0.67 eV wide at half its height in the cold, and 0.74 eV at 300 K. The two states' parabolas cross 0.20 eV up, which is the classical barrier to capture without light. Any error in HSE06's gap passes into these energies. Stiff modes rule the phonons' mean energy, so the Huang–Rhys factor is a lower bound. In our tests in GaN, this method's emission peaks were 0.15 to 0.9 eV too low.", "At a charge of +1, r²SCAN's own state would be stable. It is left out, since this method can't put a further hole's energy on the same footing as the trapped first one's, so the defect may well turn positive.", "These further numbers aren't settled. A state at a charge of +1 isn't counted, since this method can't put a further, loosely held hole on the same footing as the trapped first one. If it is counted, then by r²SCAN's own states, at +1, 0 and −1, without the trapped one, (+1/0) lies 0.63 eV above the valence-band top.", "By this method a hole also traps itself in the perfect crystal, by 0.73 eV, so no more than the rest of its depth binds it to the defect.", "O₂ is taken as no richer than at 1000 K and 1 bar, and all else is at 0 K. With the Fermi level less than 1.22 eV below the conduction-band bottom its energy is below zero, so it would form until it had pushed the Fermi level back.", "Only the nearest neighbours are listed, so longer bonds may be left out. HSE06 often makes so wide a gap too narrow, by a few tenths of an eV or, in the widest, by over 2 eV, so levels may lie further from one edge or both than is given, and one just inside the true gap may be missed. The edges' error also passes into the formation energies of charged states, and of those with a shallow or localised carrier."]}, "run_times": {"this_property": ["Our DFT code, r²SCAN single point, 6 runs: from 18 s (32 atoms, 32 k-points) to 92 s (96 atoms, 1 k-point, charged cell) on 4 vCPUs, summing to 6.2 min.", "Our DFT code, HSE06 single point (32 atoms, 32 k-points): 2.7 min on 16 vCPUs (AMD EPYC).", "Our DFT code, r²SCAN single point with band energies, 2 runs (32 atoms, 54 k-points): 33 s (bands at 4 k-points) and 96 s (bands at 13 k-points) on 4 vCPUs.", "Our DFT code, r²SCAN DFPT Γ-point phonons, permittivity and Born charges with their ground state (32 atoms, 50 k-points, further k-points of its own for the field's response): 3.4 min on 16 vCPUs (AMD EPYC).", "pydefect, finite-size charge corrections, 17 runs: 1 to 5 s each on 4 vCPUs (AMD EPYC), summing to 47 s.", "Its runs, timed or not, include those on the perfect crystal, and any on an element, but not those behind its hull of competing phases."]}}